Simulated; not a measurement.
{"formula": "BAs", "space_group": "F-43m", "property": "vacancy", "of": {"defect": "B vacancy", "charge": 0}, "method": {"name": "r²SCAN supercell, relaxed in a fixed cell", "program": "dft", "known_error": "In 25 pure metals the vacancy's energy was 0.3 eV from the measured one on average and up to 1.1 eV off, and five vacancies other than O's in compounds with a gap were 0.2 to 1.1 eV too low; no alloy or metallic compound was checked, and of magnetic compounds only two oxides, whose O vacancies were 0.3 and 0.9 eV too high."}, "notes": ["It is in a supercell of 60 atoms that repeats every 10.1 Å.", "In the compound the chemical potential of B is at most its element's, and wherever it is lower, the vacancy costs less by as much.", "Only the neutral defect was calculated, though in a crystal with a gap a charged one may cost less.", "The remaining notes are on the crystal's structure and ground state.", "The gap in r²SCAN is typically 20 to 30% too narrow, by our tests."], "caution": "Some of these results are doubtful; see the notes after them.", "structure": {"cell": {"a": 4.784}, "sites": [["B", "4a", 0, 0, 0], ["As", "4c", 0.25, 0.25, 0.25]], "relaxed_in": "r²SCAN", "starting_structure": "a measured one from the Crystallography Open Database"}, "values": {"formation_energy_with_its_atom_put_in_its_element_eV": 2.85, "the_same_with_no_atom_moved_eV": 2.87, "element_as": "α-rhombohedral B (space group R-3m)", "change_of_net_moment_muB": 1.2}, "ground_state": {"method": "r²SCAN", "program": "dft", "energy_above_hull_meV_per_atom": 19, "magnetic_order": "none"}, "notes_on_the_results": {"notes": ["The energy with no atom moved is rough, since it adds the gain by relaxing as found on the relaxation's coarser k-points.", "Relaxing moves the nearest atoms: 4 As by 0.02 Å inwards on average.", "The crystal's gap in r²SCAN is 1.38 eV, and the vacancy leaves 3.0 empty states in it, about 0.3 eV above the valence band (from −0.4 to 0.8 eV in this cell).", "The final run's finer k-points raised the vacancy's energy by 0.17 eV, which is included. A learned potential (PET-OMat) gave DFT its first guess, and found no other low minimum by pushing the atoms around this vacancy. A further starting structure for DFT had a new bond between two of the vacancy's anions. That gave no clearly lower form."]}, "run_times": {"this_property": ["The learned potential PET-OMat, relaxations of a supercell with a vacancy (59 atoms, 1 defect position): 27 s on 16 vCPUs (Intel Xeon).", "r²SCAN relaxation in a fixed cell, 2 runs (8 k-points, 4 steps): 51 s (59 atoms) and 53 s (60 atoms) on 4 vCPUs (Intel Xeon 6975P-C).", "r²SCAN relaxation in a fixed cell (59 atoms, 8 k-points, spin-polarised, 4 steps): 4 s on one H100 GPU.", "r²SCAN relaxation in a fixed cell, 2 runs (59 atoms, 8 k-points): 31 s (7 steps) and 61 s (spin-polarised, 4 steps) on 16 vCPUs (AMD EPYC).", "r²SCAN single point, 5 runs: from 4 s (2 atoms, 240 k-points) to 4.9 min (59 atoms, 8 k-points, spin-polarised) on 4 vCPUs, summing to 7.5 min.", "r²SCAN single point, 3 runs (59 atoms, spin-polarised): from 29 s (8 k-points) to 1.7 min (3×3×3 k-mesh) on 16 vCPUs (AMD EPYC), summing to 2.9 min.", "Together these used 1.9 vCPU-hours and 4 s of an H100.", "Its runs, timed or not, include those on the perfect crystal, but not any shared ones behind its element's energy."]}}